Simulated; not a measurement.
{"step": "Si3H8* → SiH3SiHSiH3* + H*", "covered_by": "CH2CHCH2*, 7 in the cell, or 4.4 a nm²", "face": "MnP-type RhSi(011)", "about": "Part of a network of reactions for the thermal atomic layer deposition of RhSi on itself. The slab was cut from the crystal at rev-vdW-DF2's lattice (a = 5.570, b = 3.107, c = 6.393 Å), and is 7.0 Å thick, with its lowest 50% of atoms held and Si outermost. In rev-vdW-DF2 it had the lowest surface energy of 38 endings of 9 low-index faces that aren't polar, each in its smallest cell, at chemical potentials midway between those of the film's equilibria with its two neighbouring solids. In rev-vdW-DF2's tests of this slab with Cl, CO and an adatom, a finer k-mesh than the energies' moved an energy of adsorption by up to 0.02 eV (1.2%), and more held layers by 0.05 eV (3.8%), where the percentages are of those energies' mean size. The film is taken to be this form of the crystal, though it may grow in another, or be amorphous.", "method": "Plane-wave PAW DFT in our DFT code. rev-vdW-DF2 made the structures and vibrations, from starts that learned potentials proposed, and r²SCAN+rVV10, optB88-vdW and RPBE are single points on those structures. optB88-vdW is close kin to rev-vdW-DF2, so their agreement shows little. RPBE has no dispersion, so it binds large fragments too weakly, to the slab and to each other. A star marks what is adsorbed. Energies are electronic, with no zero-point energy unless they say so. PET-MAD ran with D3 dispersion. The slab is Rh48Si48, with its lowest 48 atoms held, in a cell of 1.58 nm² by 27.5 Å, with a dipole correction. Its k-mesh is 2×2 shifted for structures and 2×2 shifted for energies, which are extrapolated from a Gaussian smearing of 0.2 eV. Each energy had a search for lower electronic states. rev-vdW-DF2's also tested for a magnet, and the other methods have spin only where it found one. In a bond or a structure the slab's atoms are marked (s) and the layer's (l), and z is from the slab's highest atom under the layer alone. Atoms count as bonded within 1.22 times the sum of their covalent radii plus 0.1 Å, and hollows of different stacking aren't told apart. Wavenumbers are with the slab held still, so by the reduced mass the stretch of a bond to one of its atoms is too low, by up to about half where that atom is much the lighter. The layer is held still too, so the stretch of a heavy atom's bond to one of its light atoms can be several times too low. The layer's copies are spectators, and whatever the equation names is added to them. Every structure has that same count, which stay whole on the slab but are arranged anew, and its energy is taken against the layer alone, as its own search arranged it, which needn't be the lowest way. What is added can squeeze the spectators into the rest of a small cell, which can cost more than on a wide face at this coverage. Only a metal atom that is added, bare or in a complex, may bond to spectators, and not if one of its ligands is their like. Any other bond to one counts as another species, and so as another step. Whether such a layer would form, or last at a process's temperature, isn't tested here. Each reactant and product is at its lowest found, in a cell of its own with the whole layer. But Si3H8* was sought by landing the free molecule, so a lower form may lie behind a barrier. A path may pass through such a form, and the values still count from the given one.", "the_layer_alone_in_rev-vdW-DF2": {"copies_by_their_bonds": {"C to 1 Si": 4, "C to 1 Rh (×2); C to 1 Si": 2, "C to 1 Rh; C to 1 Si (×2)": 1}}, "search": "The learned potential PET-MAD began 18 scans and 40 guesses with the bonds half made, tried tops in 64 further arrangements of the spectators, and refined the lowest. A further search put DFT's top on the clean face among the spectators. DFT tried only the lowest few paths, and a lower one may exist. Moves between sites, of the spectators too, are taken to be faster than the step.", "known_errors": ["Against 15 barriers of small molecules on Ru, Rh, Ir and NiAl, derived from measurements (three are those of functionals that match molecular beams, one of them RPBE), the mean absolute error was 0.41 eV (46% of the mean size) in rev-vdW-DF2, 0.50 (55%) in r²SCAN+rVV10, 0.35 (39%) in optB88-vdW and 0.16 (18%) in RPBE. On average rev-vdW-DF2 put the 7 from the gas 0.56 eV (77%) too low, the 5 splittings on the surface 0.29 eV (31%) too low and the 3 recombinations 0.28 eV (22%) too high. In rev-vdW-DF2, 29 differences between them of over 0.2 eV (0.87 on average) were 58% off, and 86% had the right sign. So rev-vdW-DF2 missed our pass mark (0.2 eV and 25%, with differences under 50% off and 85% right in sign). RPBE met it. Trends between faces are barely tested. No measured case had a halogen, a precursor or a large ligand, or was on Mo or a silicide.", "That check is of clean faces. Among spectators only two values were checked, water's binding among O on Ru and CO's barrier to burning among O on Rh (with 0.44 of a layer, against the measured 0.5), and the mean absolute error was 0.18 eV (20% of the mean size) in rev-vdW-DF2, 0.33 (37%) in r²SCAN+rVV10, 0.18 (21%) in optB88-vdW and 0.27 (30%) in RPBE. These are too few for a pass.", "A lower arrangement may exist. A fragment that is no step's reactant has seldom had such a start.", "Of 161 random states and tops on covered faces, a search twice as long from another seed found one lower by over 0.1 eV for 29 (18%), by 1.12 eV at most, and only a higher one for 25. It found one for 1 of the 2 that had none.", "In 14 random cases with no spin in the narrower cells, VASP's r²SCAN+rVV10 gave the saddles' heights over their two ends within 0.008 eV of this program's on average (1.0% of their mean size), and 0.04 eV at worst."], "outcome": "The top is a saddle that was converged on DFT's forces, with a negative curvature along its mode. DFT relaxations from its two sides gave the structures before and after it. Those could stop at 0.05 eV/Å, so either may be a shelf and no true minimum.", "top_above_the_reactants_eV": {"covered": {"rev-vdW-DF2": 1.26, "r²SCAN+rVV10": 1.27, "optB88-vdW": 1.49, "RPBE": 2.22, "range": "0.96 eV, 62% of their mean size (0.23 eV without RPBE)"}, "clean": {"r²SCAN+rVV10": 0.99, "optB88-vdW": 0.59, "RPBE": 0.51}}, "top_above_the_free_molecule_eV": {"covered": {"rev-vdW-DF2": 0.82, "r²SCAN+rVV10": 0.79, "optB88-vdW": 0.88, "RPBE": 2.71, "range": "1.92 eV, 148% of their mean size (0.09 eV without RPBE)", "signs": "agree"}, "clean": {"r²SCAN+rVV10": -0.36, "optB88-vdW": -0.29, "RPBE": 0.69}}, "top_above_the_products_eV": {"covered": {"rev-vdW-DF2": 1.69, "r²SCAN+rVV10": 2.02, "optB88-vdW": 1.21, "RPBE": 0.83, "range": "1.19 eV, 83% of their mean size (0.81 eV without RPBE)"}, "clean": {"r²SCAN+rVV10": 2.25, "optB88-vdW": 1.77, "RPBE": 1.69}}, "reaction_energy_eV": {"covered": {"rev-vdW-DF2": -0.43, "r²SCAN+rVV10": -0.75, "optB88-vdW": 0.28, "RPBE": 1.39, "range": "2.14 eV, 300% of their mean size (1.03 eV without RPBE)", "signs": "differ"}}, "rates": {"about": "By transition-state theory, at kT/h over the highest in free energy of the top and the two sides, with no tunnelling, diffusion or count of equivalent paths. Where two fragments meet, a constant is per site, and is to be multiplied by both coverages. The adsorbate's atoms vibrate harmonically on a rigid slab, with imaginary modes and those under 50 cm⁻¹ raised to that, which understates the entropy of what is loosely bound. They leave out the layer's own vibrations and the entropy of its arrangements.", "°C": [200, 300, 400], "forward": {"rev-vdW-DF2_zero_point_change_to_the_top_eV": -0.08, "rev-vdW-DF2_prefactor_over_the_top_at_300_°C_per_s": "2.4e+11", "log10_rate_constant_per_s": {"rev-vdW-DF2": [-1.2, 1.0, 2.6], "r²SCAN+rVV10": [-1.3, 0.9, 2.5], "optB88-vdW": [-3.6, -1.0, 0.9], "RPBE": [-11.4, -7.4, -4.6], "range": [10.2, 8.4, 7.2], "range_without_RPBE": [2.4, 2.0, 1.7]}}, "backward": {"rev-vdW-DF2_zero_point_change_to_the_top_eV": -0.04, "rev-vdW-DF2_prefactor_over_the_top_at_300_°C_per_s": "1.6e+14", "log10_rate_constant_per_s": {"rev-vdW-DF2": [-3.5, -0.3, 1.9], "r²SCAN+rVV10": [-7.0, -3.2, -0.6], "optB88-vdW": [1.7, 3.9, 5.5], "RPBE": [5.7, 7.2, 8.3], "range": [12.7, 10.4, 8.9], "range_without_RPBE": [8.7, 7.1, 6.1]}}, "from_the_gas": {"about": "Of an ideal gas that is trapped at every collision, and then either leaves or takes this step, on 15 sites a nm². It assumes a free way to where the path begins, which may be a ready hole in the layer, so the real chance may be orders of magnitude lower.", "collisions_per_site_and_s_at_10_Pa": [8400.0, 7600.0, 7000.0], "log10_chance_per_collision_if_the_way_in_is_free": {"rev-vdW-DF2": [-13.6, -12.0, -10.9], "r²SCAN+rVV10": [-13.4, -11.8, -10.7], "optB88-vdW": [-14.3, -12.6, -11.3], "RPBE": [-33.8, -28.7, -25.0], "range": [20.4, 16.9, 14.3], "range_without_RPBE": [0.9, 0.8, 0.6]}}}, "in_rev-vdW-DF2": {"apart": {"Si3H8*": "it lies clear of the slab", "H*": "H to 1 Rh", "SiH3SiHSiH3*": "Si to 2 Rh and 1 Si; H to 1 Rh (×2); Si to 1 Rh and 1 Si"}, "along_the_path": {"before": {"eV_against_the_top_on_the_structures_mesh": -1.18, "parting_Si5–H7_Å": 1.5, "bonded": "it lies clear of the slab"}, "top": {"eV_against_the_top_on_the_structures_mesh": 0.0, "parting_Si5–H7_Å": 2.51, "bonded": "H to 1 Rh"}, "after": {"eV_against_the_top_on_the_structures_mesh": -0.06, "parting_Si5–H7_Å": 3.33, "bonded": "H to 1 Rh"}}, "at_the_top": {"bonds_to_the_slab_Å": {"H7–Rh(s)": [1.7]}, "own_bonds_Å": {"Si1–H2": 1.5, "Si1–H3": 1.5, "Si1–H4": 1.5, "Si1–Si5": 2.36, "Si5–H6": 1.52, "Si5–Si8": 2.37, "Si8–H9": 1.5, "Si8–H10": 1.5, "Si8–H11": 1.5}, "bader_charge_e": -0.31, "bader_charges_e": {"Si1": 1.83, "Si5": 0.66, "Si8": 1.86}, "work_function_eV": {"the_layer_alone": 4.34, "with_it": 4.72}, "wavenumbers_cm-1": "15 59 64 72 102 115 125 164 171 378 399 420 452 483 522 601 645 660 717 843 864 910 918 919 926 1089 2017 2110 2115 2122 2123 2127 2132", "to_the_nearest_spectators_Å": ["Si5–H(l) 2.40", "H4–H(l) 2.48", "Si5–H(l) 2.60"]}}, "notes": ["Si3H8* is bound differently on the clean face (Si to 1 Rh and 1 Si; H to 1 Rh (×2); H to 1 Si (×2); Si to 1 Rh), so the two faces' values are of unlike states.", "The two faces' tops are bound in unlike ways, so their difference includes a change of path.", "In RPBE the reactant lies above the free molecule at this structure, so barriers and rates from that state mean little there."], "doubts": ["Some of these results are doubtful; see the notes after them."], "notes_on_the_results": {"doubts": ["In rev-vdW-DF2 3 of 5 starts of Si3H8* on the clean face didn't stay as they were. The lowest of those became SiH3SiHSiH3* + H*, 0.37 eV below the given state, which may be short-lived.", "On PET-MAD 14 of 48 starts of Si3H8* on the clean face broke up, so it may split as it lands. Its state is only the lowest that stayed whole.", "SiH3SiHSiH3* has a pose 0.25 eV lower in rev-vdW-DF2 that counts as broken, though its Si–H distance is only 2.15 Å, so its energy depends on where a bond is taken to end.", "In rev-vdW-DF2 6 of 7 starts of SiH3SiHSiH3* didn't stay as they were. The lowest of those became SiH3SiHSiH2* + H*, 0.38 eV below the given state, which may be short-lived.", "On a rigid slab the saddle has no imaginary mode, so its lowest one is left out of the rates.", "In rev-vdW-DF2 the minimum just after the top is shallow, and lies about 1.64 eV above the products' own states. The way on from there wasn't followed, so the barrier may be too low.", "Past the top one product has yet to bond to the surface. DFT didn't follow the rest of the way, so the barrier may be too low."]}, "run_times": ["a search for a fragment's layers with the learned potential PET-MAD (208 atoms): 9,397 s on 16 vCPUs (AMD EPYC).", "anneals by molecular dynamics, and relaxations with a learned potential, and not DFT (152 atoms): 125 s on one shared H100.", "relaxations with a learned potential, and not DFT (152 atoms): 3 s on one shared H100.", "rev-vdW-DF2 relaxation of a slab in our DFT code, 5 runs (152 atoms): 181 to 674 s each on 16 vCPUs (AMD EPYC, Intel Xeon).", "rev-vdW-DF2 single point on a slab in our DFT code, with a search for lower electronic states, 4 runs (152 to 163 atoms): 73 to 767 s each on 16 vCPUs (AMD EPYC, Intel Xeon).", "a search for a fragment's poses with the learned potential PET-MAD (107 atoms): 366 s on 16 vCPUs (AMD EPYC).", "a search for a step's saddles with the learned potential PET-MAD, 3 runs (107 to 163 atoms): 1,312 to 4,509 s each on 16 vCPUs (AMD EPYC, Intel Xeon).", "a search for a fragment's poses among spectators with the learned potential PET-MAD (163 atoms): 681 s on 16 vCPUs (Intel Xeon).", "rev-vdW-DF2 search for a saddle and its ends in our DFT code, with the learned potential PET-MAD choosing the steps, 2 runs (163 atoms): 813 to 1,254 s each on 16 vCPUs (AMD EPYC).", "r²SCAN+rVV10 single point on a slab in our DFT code, with a search for lower electronic states, 2 runs (152 to 163 atoms): 179 to 304 s each on 16 vCPUs (AMD EPYC, Intel Xeon).", "optB88-vdW single point on a slab in our DFT code, with a search for lower electronic states, 2 runs (152 to 163 atoms): 48 to 174 s each on 16 vCPUs (AMD EPYC, Intel Xeon).", "RPBE single point on a slab in our DFT code, with a search for lower electronic states, 2 runs (152 to 163 atoms): 46 to 94 s each on 16 vCPUs (AMD EPYC, Intel Xeon).", "rev-vdW-DF2 force constants of an adsorbate by finite differences in our DFT code, 2 runs (163 atoms): 1,278 to 1,511 s each on 16 vCPUs (Intel Xeon)."]}